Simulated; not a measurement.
{"formula": "ScPd2In", "space_group": "Fm-3m", "property": "Bader charges", "method": {"name": "r²SCAN, with Bader's analysis of the density", "program": "our DFT code", "known_error": "In our tests on over 100 crystals, our DFT code's and VASP's mean charges of an element differed by 0.01 e in the median, and by about 0.3 e at most, in perchlorates, where our DFT code's match a calculation with all the electrons."}, "notes": ["A Bader charge is not an oxidation state: in a salt it's usually smaller, and in an alloy it also counts how the atoms share the space.", "Our own script averages the atoms' charges, and gives any maximum of the density on a bond between two like atoms of a non-metal or metalloid to those atoms.", "Electrons between the atoms, as in an electride, count as an atom's unless the density has a maximum there."], "structure": {"cell": {"a": 6.531}, "sites": [["Sc", "4a", 0, 0, 0], ["Pd", "8c", 0.25, 0.25, 0.25], ["In", "4b", 0.5, 0.5, 0.5]], "relaxed_in": "r²SCAN", "starting_structure": "a calculated one from the Materials Project"}, "values": {"mean_charges_e": {"Sc": 1.64, "Pd": -0.99, "In": 0.33}, "mean_basin_volumes_Å3": {"Sc": 10.5, "Pd": 20.7, "In": 17.7}}, "ground_state": {"method": "r²SCAN", "program": "our DFT code", "energy_above_hull_meV_per_atom": 0, "magnetic_order": "none"}, "run_times": {"this_property": ["Our DFT code, r²SCAN single point with Bader charges (4 atoms, 15×15×15 k-mesh): 5 s on 4 vCPUs (AMD EPYC)."]}}